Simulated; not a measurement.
{"formula": "Zn5Ga2Al12", "space_group": "Immm", "property": "relaxed structure and formation energy", "method": {"name": "r²SCAN", "program": "dft", "known_error": "On alloys and other crystals with few anions or none in our tests, it missed measured formation enthalpies by 0.05 eV per atom and volumes by 1.5% on average. Its competing phases and elements may have used any of our builds. Put on one zero, their energies agreed within 0.13 meV per atom in nine of ten, but about one magnetic run in fifty ended in another state."}, "notes": ["A learned potential took the relaxation's first steps, and DFT finished it. No distortion of lower symmetry was looked for, except any that an order of spins or orbitals brings, so the crystal may be unstable against one.", "The hull is built from a list of measured and predicted phases of these elements, in the same method. Most of those were relaxed by a learned potential and then loosely by DFT, which in a few left the potential's cell as it was.", "The states at the Fermi level are averaged over about 0.1 eV.", "A label such as Zn1 counts that element's sites, in the structure's order.", "The formation energy is relative to hcp Zn, α-Ga and fcc Al.", "Our list of phases has no other structure of this formula, so none was compared."], "values": {"formation_energy_eV_per_atom": 0.072, "energy_above_hull_meV_per_atom": 72, "cohesive_energy_eV_per_atom": 2.88, "band_gap_eV": 0.0, "states_at_fermi_level_per_eV_per_atom": 0.35, "unenhanced_sommerfeld_coefficient_mJ_per_K2_per_mol_of_atoms": 0.82, "density_g_per_cm3": 4.24, "volume_Å3_per_atom": 16.27, "magnetic_order": "none", "dimensions_of_bonding": 3, "is_polar": false, "nearest_neighbours_Å": {"Ga–Al": 2.69, "Zn–Al": 2.77, "Al–Al": 2.78}, "neighbours": {"Zn1": "8 Al (4 at 2.77 and 4 at 2.78 Å) and 4 Ga at 2.89 Å [cuboctahedron]", "Zn2 and Zn3": "10 Al at 2.79 to 2.83 Å and 2 Zn at 2.81 Å [cuboctahedron]", "Ga": "8 Al (2 at 2.69, 4 at 2.77 and 2 at 2.86 Å) and 2 Zn at 2.89 Å", "Al1": "2 Ga at 2.69 Å, 6 Al (4 at 2.79 and 2 at 2.83 Å) and 2 Zn at 2.80 Å", "Al2": "4 Zn (2 at 2.77 and 2 at 2.81 Å), 6 Al at 2.81 Å and 2 Ga at 2.86 Å [cuboctahedron]", "Al3": "2 Ga at 2.77 Å, 3 Zn (1 at 2.78, 1 at 2.80 and 1 at 2.83 Å) and 6 Al (2 at 2.79, 2 at 2.81 and 2 at 2.82 Å)", "Al4": "6 Al at 2.78 to 2.83 Å and 6 Zn (3 at 2.79, 1 at 2.80 and 2 at 2.81 Å) [cuboctahedron]"}, "shortest_distances_of_other_pairs_Å": {"Ga–Ga": 3.73}, "lowest_mixture_of_other_formulas": [{"formula": "Al", "share_of_atoms": 0.632}, {"formula": "Zn", "share_of_atoms": 0.263}, {"formula": "Ga", "share_of_atoms": 0.105}], "energy_above_that_mixture_meV_per_atom": 72}, "structure": {"cell": {"a": 3.955, "b": 7.935, "c": 19.7}, "sites": [["Zn", "2a", 0, 0, 0], ["Zn", "4i", 0, 0, 0.1997], ["Zn", "4j", 0.5, 0, 0.3008], ["Ga", "4h", 0, 0.2349, 0.5], ["Al", "4i", 0, 0, 0.4014], ["Al", "4j", 0.5, 0, 0.0985], ["Al", "8l", 0, 0.2513, 0.0981], ["Al", "8l", 0, 0.2513, 0.2997]], "relaxed_in": "r²SCAN", "before_relaxation": {"source": "a calculated one from the Alexandria database", "space_group": "Immm", "cell": {"a": 4.063, "b": 8.146, "c": 19.381}, "sites": [["Zn", "2a", 0, 0, 0], ["Zn", "4i", 0, 0, 0.1992], ["Zn", "4j", 0.5, 0, 0.3017], ["Ga", "4h", 0, 0.2299, 0.5], ["Al", "4i", 0, 0, 0.3995], ["Al", "4j", 0.5, 0, 0.0974], ["Al", "8l", 0, 0.25, 0.098], ["Al", "8l", 0, 0.2554, 0.2993]]}}, "notes_on_the_results": {"notes": ["No moments survive from a start with parallel spins."]}, "run_times": {"relaxation_and_ground_state": ["The learned potential PET-MAD, first guess at the structure, which DFT may not use (19 atoms): 13 s on 4 vCPUs (AMD EPYC).", "r²SCAN single point, 2 runs (19 atoms): 12 s (135 k-points, light settings) and 18 s (36 k-points, spin-polarised) on 4 vCPUs (AMD EPYC).", "r²SCAN single point, 2 runs (19 atoms): 11 s (320 k-points) and 11 s (135 k-points, spin-polarised, light settings) on 16 vCPUs (AMD EPYC).", "r²SCAN relaxation, 2 runs (19 atoms): 16 s (120 k-points, 7 steps) and 21 s (320 k-points, 5 steps) on 16 vCPUs (AMD EPYC).", "r²SCAN single point with band energies (19 atoms, 200 k-points, bands at 155 k-points): 14 s on 16 vCPUs (AMD EPYC).", "Together these used 22 vCPU-minutes."]}}